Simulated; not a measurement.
{"formula": "Y3SnS6", "space_group": "Cmc2_1", "property": "Bader charges", "method": {"name": "r²SCAN, with Bader's analysis of the density", "program": "our DFT code", "known_error": "In our tests on over 100 crystals, our DFT code's and VASP's mean charges of an element differed by 0.01 e in the median, and by about 0.3 e at most, in perchlorates, where our DFT code's match a calculation with all the electrons."}, "notes": ["Sites are numbered by element in the order of the structure's list, and are given only where an element's atoms differ by 0.05 e or more.", "A Bader charge is not an oxidation state: in a salt it's usually smaller, and in an alloy it also counts how the atoms share the space.", "Our own script averages the atoms' charges, and gives any maximum of the density on a bond between two like atoms of a non-metal or metalloid to those atoms.", "Electrons between the atoms, as in an electride, count as an atom's unless the density has a maximum there.", "The values leave out spin–orbit coupling."], "caution": "The crystal's structure or ground state is in some doubt; see the notes after the results.", "values": {"mean_charges_e": {"Y": 2.05, "Sn": 1.3, "S": -1.24}, "charges_of_unlike_sites_e": {"S1": -1.17, "S2": -1.23, "S3": -1.34, "S4": -1.18}, "mean_basin_volumes_Å3": {"Y": 14.7, "Sn": 20.7, "S": 28.6}}, "structure": {"cell": {"a": 10.649, "b": 13.264, "c": 6.684}, "sites": [["Y", "4a", 0, 0.0961, 0], ["Y", "8b", 0.1877, 0.397, 0.0985], ["Sn", "4a", 0, 0.3283, 0.6093], ["S", "4a", 0, 0.2695, 0.2461], ["S", "4a", 0, 0.4903, 0.8656], ["S", "8b", 0.1648, 0.0304, 0.2951], ["S", "8b", 0.1649, 0.2363, 0.8073]], "relaxed_in": "r²SCAN", "starting_structure": "a calculated one from the Alexandria database"}, "ground_state": {"method": "r²SCAN", "program": "our DFT code", "energy_above_hull_meV_per_atom": 68, "magnetic_order": "none"}, "notes_on_the_results": {"notes": ["The remaining notes are on the crystal's structure and ground state.", "The ground state's bands, in r²SCAN, touch or overlap only slightly, and that functional can close a real gap."]}, "run_times": {"this_property": ["Our DFT code, r²SCAN single point with Bader charges (20 atoms, 192 k-points): 38 s on 16 vCPUs (Intel Xeon)."]}}